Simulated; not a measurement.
{"fragment": "Al(N(CH3)2)Br2", "formula": "AlC2H6NBr2", "face": "Al₃Ta(110)", "about": "Part of a network of reactions for the thermal atomic layer deposition of Al3Ta on itself. The slab was cut from the crystal at rev-vdW-DF2's lattice (a = 3.846, c = 8.550 Å), and is 8.1 Å thick, with its lowest 57% of atoms held and Al outermost. In rev-vdW-DF2 it had the lowest surface energy of 23 endings of 9 low-index faces that aren't polar, each in its smallest cell, at chemical potentials midway between those of the film's equilibria with its two neighbouring solids. In rev-vdW-DF2's tests of this slab with Cl, CO and an adatom, a finer k-mesh than the energies' moved an energy of adsorption by up to 0.01 eV (0.7%), a wider cell (where the site was the same) by 0.01 eV (0.6%), and more held layers by 0.04 eV (2.3%), where the percentages are of those energies' mean size.", "method": "Plane-wave PAW DFT. rev-vdW-DF2 made the structures and vibrations, from starts that learned potentials proposed, and r²SCAN+rVV10, optB88-vdW and RPBE are single points on those structures. optB88-vdW is close kin to rev-vdW-DF2, so their agreement shows little, and RPBE has no dispersion, so it binds large fragments too weakly. A star marks what is adsorbed. Each fragment is alone in its cell on a clean face, where a film that grows is crowded and rough. Energies are electronic, with no zero-point energy unless they say so. The slab is Al66Ta18, with its lowest 48 atoms held, in a cell of 1.40 nm² by 25 Å, with a dipole correction. Its k-mesh is 2×2 shifted for structures and 3×3 for energies, which are extrapolated from a Gaussian smearing of 0.2 eV. Each energy had a search for lower electronic states. rev-vdW-DF2's also tested for a magnet, and the other methods have spin only where it found one. Free molecules and solids were relaxed in rev-vdW-DF2 too, in cells and meshes of their own, and each method has one cutoff for them and the slab. Atoms count as bonded within 1.22 times the sum of their covalent radii plus 0.1 Å, and hollows of different stacking aren't told apart. Wavenumbers are with the slab held still, so by the reduced mass the stretch of a bond to one of its atoms is too low, by up to about half where that atom is much the lighter.", "search": "The learned potential PET-MAD relaxed 112 starts, which were made by docking it at random sites. It then tried 96 changes to the lowest. Another learned potential relaxed 144 more starts. DFT relaxed 4 of the proposed structures.", "known_errors": ["Against 9 binding energies of H, O and small molecules on Ru, Rh and Ir, derived from measurements, the mean absolute error was 0.33 eV (29% of the mean size) in rev-vdW-DF2, 0.49 (43%) in r²SCAN+rVV10, 0.33 (29%) in optB88-vdW and 0.29 (25%) in RPBE. In rev-vdW-DF2, all of them were too strong. RPBE's error is mostly that of NH₃ and two alkanes, which it binds too weakly or not at all. In rev-vdW-DF2, 7 differences between them of over 0.2 eV (0.61 on average) were 25% off, and 100% had the right sign. So rev-vdW-DF2 missed our pass mark (0.2 eV and 25%, with differences under 50% off and 85% right in sign). Trends between faces are barely tested. No measured case had a halogen, a precursor or a large ligand, or was on Mo or a compound.", "In all 26 whole reactions that were checked against tabulated enthalpies (of metal halides, carbonyls and RuO₄), all four methods put the way from the gaseous precursor to the film too far uphill, by a mean 1.6 to 1.9 eV a molecule (47% to 57% of the mean size). Their spread doesn't show this error, and how it's shared among the steps is unknown.", "A random 75 early fragments were searched again, about three times as hard and from another seed. In rev-vdW-DF2 that found a state over 0.1 eV lower (3% of a mean formation energy) in 6 of them, by at most 0.8 eV. The larger ones among them had had about 50 to 65 starts on PET-MAD, where later ones have 112."], "first_starts_that_became_something_else_on_PET-MAD": {"Al(N(CH3)2)Br* + Br*": 2}, "adsorption_energy_eV": {"reaction": "Al(N(CH3)2)Br2(g) → Al(N(CH3)2)Br2*", "rev-vdW-DF2": -2.83, "r²SCAN+rVV10": -2.98, "optB88-vdW": -2.83, "RPBE": -1.55, "range": "1.43 eV, 56% of their mean size (0.15 eV without RPBE)", "signs": "agree"}, "formation_energy_eV": {"reaction": "Al(solid) + 2 HBr(g) + 2 CH4(g) + NH3(g) → Al(N(CH3)2)Br2* + 3.5 H2(g)", "rev-vdW-DF2": -3.35, "r²SCAN+rVV10": -3.36, "optB88-vdW": -3.64, "RPBE": -1.53, "range": "2.11 eV, 71% of their mean size (0.29 eV without RPBE)", "signs": "agree"}, "desorption": {"about": "Whole, by detailed balance with an ideal gas, assuming that every collision sticks with no barrier, on 15 sites a nm². It may react sooner. The adsorbate's atoms vibrate harmonically on a rigid slab, with imaginary modes and those under 50 cm⁻¹ raised to that, which understates the entropy of what is loosely bound.", "°C": [200, 300, 400], "rev-vdW-DF2_zero_point_change_on_adsorbing_eV": 0.02, "free_energy_of_adsorption_at_10_Pa_eV": {"rev-vdW-DF2": [-1.36, -1.07, -0.78], "r²SCAN+rVV10": [-1.52, -1.23, -0.94], "optB88-vdW": [-1.36, -1.07, -0.78], "RPBE": [-0.08, 0.21, 0.5]}, "log10_rate_constant_per_s": {"rev-vdW-DF2": [-10.8, -5.7, -2.2], "r²SCAN+rVV10": [-12.5, -7.1, -3.4], "optB88-vdW": [-10.8, -5.7, -2.2], "RPBE": [2.8, 5.5, 7.4], "range": [15.3, 12.6, 10.8], "range_without_RPBE": [1.7, 1.4, 1.2]}}, "in_rev-vdW-DF2": {"bonded": "Al to 4 Al and 1 Ta; Br to 1 Al; N to 1 Al", "bonds_to_the_slab_Å": {"Al1–Ta(s)": [2.76], "Al1–Al(s)": [2.81, 2.95, 3.04, 3.13], "Br2–Al(s)": [2.58], "N8–Al(s)": [2.02]}, "own_bonds_Å": {"Al1–Br2": 2.54, "Al1–Br3": 2.37, "Al1–N8": 1.99, "C4–N8": 1.48, "N8–C9": 1.48}, "bader_charge_e": -0.92, "bader_charges_e": {"Al1": 1.55, "Br2": -0.81, "Br3": -0.78, "C4": 0.29, "N8": -1.5, "C9": 0.29}, "work_function_eV": {"clean": 4.01, "with_it": 4.11}, "d_band_centre_of_the_bonded_atoms_when_clean_eV": 0.47, "largest_move_of_a_slab_atom_Å": 0.17, "wavenumbers_cm-1": "23 46 52 71 100 109 123 159 187 203 232 254 292 301 340 352 457 495 884 1017 1072 1089 1136 1205 1386 1415 1416 1433 1435 1451 2890 2903 2952 2968 2988 3001", "poses_and_their_eV_above_it_on_the_structures_mesh": [["Al to 4 Al and 1 Ta; Br to 1 Al; N to 1 Al", 0.0], ["Al to 2 Al; Br to 1 Al; N to 1 Al", 0.82]], "structure_Å": "Al1 0.00 0.00 1.53; Br2 -1.05 2.03 2.64; Br3 1.93 -0.21 2.89; C4 -0.57 -2.58 2.89; H5 -1.25 -3.45 2.93; H6 -0.36 -2.24 3.92; H7 0.38 -2.90 2.44; N8 -1.19 -1.49 2.09; C9 -2.46 -1.10 2.75; H10 -3.14 -1.97 2.80; H11 -2.27 -0.74 3.77; H12 -2.96 -0.30 2.19; Ta(s) 0.06 0.15 -1.22; Al(s) -1.35 2.31 0.09; Al(s) 1.45 -1.99 -0.08; Al(s) 1.45 2.28 -0.05; Al(s) -1.38 -2.02 0.15"}, "run_times": ["a search for a fragment's poses with the learned potential PET-MAD (96 atoms): 893 s on 16 vCPUs (Intel Xeon).", "relaxations with a learned potential, and not DFT (96 atoms): 41 s on one shared H100.", "rev-vdW-DF2 relaxation of a slab, 5 runs (84 to 96 atoms): 35 to 474 s each on 16 vCPUs (AMD EPYC, Intel Xeon).", "rev-vdW-DF2 single point on a slab, with a search for lower electronic states, 3 runs (84 to 96 atoms): 18 to 316 s each on 16 vCPUs (AMD EPYC, Intel Xeon).", "r²SCAN+rVV10 single point on a slab, with a search for lower electronic states, 2 runs (84 to 96 atoms): 126 to 211 s each on 16 vCPUs (AMD EPYC, Intel Xeon).", "optB88-vdW single point on a slab, with a search for lower electronic states, 2 runs (84 to 96 atoms): 29 to 47 s each on 16 vCPUs (AMD EPYC).", "RPBE single point on a slab, with a search for lower electronic states, 2 runs (84 to 96 atoms): 28 to 114 s each on 16 vCPUs (AMD EPYC, Intel Xeon).", "rev-vdW-DF2 force constants of an adsorbate by finite differences in the DFT code, 2 runs (96 atoms): 731 to 892 s each on 16 vCPUs (AMD EPYC, Intel Xeon)."]}